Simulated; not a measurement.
{"formula": "Ag2UW2O10", "space_group": "Pnma", "property": "spin–orbit splittings at the band edges", "method": {"name": "r²SCAN with spin–orbit coupling", "program": "dft", "known_error": "In our tests on 11 semiconductors with no atom heavier than tellurium, r²SCAN's split-off energies were typically 5% under the measured ones (in Carrier and Wei, arXiv:cond-mat/0403409), while its gaps are usually too narrow, and its spin splittings have had only one test against measurement (Sakano et al., arXiv:1205.3005)."}, "notes": ["The bands, and so the gap, were made self-consistent with spin–orbit coupling, with no atom moved.", "The crystal has an inversion, which with time reversal keeps every level twofold, so no band's spins are split.", "Coordinates of k are in the reciprocal axes of the conventional cell.", "The remaining notes are on the crystal's structure and ground state.", "Where empty 5f levels set the gap, that in r²SCAN can be far narrower than a hybrid functional's, and we haven't tested it against measurement.", "With spin–orbit coupling a gap in r²SCAN is usually too narrow, so it needn't be nearer the real one than the gap without."], "caution": "The crystal's structure or ground state is in some doubt; see the notes after the results.", "values": {"r²SCAN_gap_without_the_coupling_eV": 1.41, "r²SCAN_gap_with_the_coupling_eV": 1.2, "valence_top_at": "near k = (0, 0.33, 0)", "conduction_bottom_at": "Γ", "valence_spin_splitting_meV": 0, "valence_spin_splitting_coefficient_α_eV_Å": 0, "conduction_spin_splitting_meV": 0, "conduction_spin_splitting_coefficient_α_eV_Å": 0}, "structure": {"cell": {"a": 8.653, "b": 7.569, "c": 12.351}, "sites": [["Ag", "4c", 0.1686, 0.25, 0.1973], ["Ag", "4c", 0.3107, 0.25, 0.6854], ["U", "4c", 0.477, 0.25, 0.9999], ["W", "8d", 0.1507, 0.5003, 0.9187], ["O", "4c", 0.1834, 0.25, 0.9522], ["O", "4c", 0.3575, 0.25, 0.4256], ["O", "4c", 0.4645, 0.25, 0.147], ["O", "4c", 0.4948, 0.25, 0.8543], ["O", "8d", 0.0614, 0.518, 0.0927], ["O", "8d", 0.1518, 0.0219, 0.494], ["O", "8d", 0.213, 0.0097, 0.7845]], "relaxed_in": "r²SCAN", "starting_structure": "a measured one from the Crystallography Open Database"}, "ground_state": {"method": "r²SCAN", "program": "dft", "energy_above_hull_meV_per_atom": 0, "magnetic_order": "none"}, "notes_on_the_results": {"notes": ["Without the coupling, neither edge is a threefold level that lies clear of the other bands, so no split-off energy is given.", "The remaining notes are on the crystal's structure and ground state.", "The ground state's band edges weren't searched for again with spin–orbit coupling, so its gap with that may be too wide."]}, "run_times": {"this_property": ["r²SCAN+SOC single point with band energies (60 atoms, 18 k-points, with a search for the band edges over many further k-points): 2.9 min on 16 vCPUs (Intel Xeon)."]}}